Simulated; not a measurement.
{"formula": "Mn5Ga2Al", "space_group": "I4/mmm", "property": "Bader charges", "method": {"name": "r²SCAN, with Bader's analysis of the density", "program": "our DFT code", "known_error": "In our tests on over 100 crystals, our DFT code's and VASP's mean charges of an element differed by 0.01 e in the median, and by about 0.3 e at most, in perchlorates, where our DFT code's match a calculation with all the electrons."}, "notes": ["A Bader charge is not an oxidation state: in a salt it's usually smaller, and in an alloy it also counts how the atoms share the space.", "Our own script averages the atoms' charges, and gives any maximum of the density on a bond between two like atoms of a non-metal or metalloid to those atoms.", "Electrons between the atoms, as in an electride, count as an atom's unless the density has a maximum there.", "The remaining notes are on the crystal's structure and ground state.", "r²SCAN can give a metal moments that are too large, or that the real one lacks, and can choose the wrong order.", "r²SCAN's large moments on Mn made several metals' volumes over 5% too large in our tests."], "structure": {"cell": {"a": 3.949, "c": 14.4}, "sites": [["Mn", "2a", 0, 0, 0], ["Mn", "8g", 0, 0.5, 0.1267], ["Ga", "4e", 0, 0, 0.2493], ["Al", "2b", 0, 0, 0.5]], "relaxed_in": "r²SCAN", "starting_structure": "a calculated one from the Alexandria database"}, "values": {"mean_charges_e": {"Mn": 0.04, "Ga": -0.35, "Al": 0.48}, "mean_basin_volumes_Å3": {"Mn": 13.8, "Ga": 15.4, "Al": 12.5}}, "ground_state": {"method": "r²SCAN", "program": "our DFT code", "energy_above_hull_meV_per_atom": 29, "magnetic_order": "antiferromagnetic"}, "run_times": {"this_property": ["Our DFT code, r²SCAN single point with Bader charges (16 atoms, 392 k-points, spin-polarised): 29 s on 16 vCPUs (AMD EPYC)."]}}